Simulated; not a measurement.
{"formula": "Ba2LaFe3O9", "space_group": "P-3m1", "property": "surface energy and band edges", "of": {"face": "(1 0 -1 1)", "terminations": ["half a plane of FeO2, with BaO at 0.59 Å beneath it as cut", "half a plane of FeO2, with O at 0.61 Å beneath it as cut"]}, "method": {"name": "r²SCAN on a slab, with HSE06 for the band edges that are marked so", "program": "dft", "known_error": "Magnets with a gap are untested, and on ten faces of other crystals ionisation energies were on average 0.8 eV too low in r²SCAN and 0.4 eV off in HSE06, and up to 1.7 and 1.1 too low."}, "notes": ["The slab was started in the crystal's magnetic order, and no other was tried at the face.", "The band edges given are the crystal's own.", "The surface stress is rough: in our test on one face of a metal, it went from 0.8 to 1.9 N/m with the mesh and the thickness.", "The moments are sizes, for each element's outermost atoms, however deep those lie. Each is within a sphere whose radius is about 0.4 of its atom's shortest bond, so a change in that bond at the face changes the value by that alone.", "The cut leaves half of one plane on each side, and a face that ends in a whole plane can have very different values.", "The slab's two sides differ, so its energy and stress are their means, and any pair of numbers is in the order of the terminations.", "The slab's atoms weren't shaken in DFT, so any distortion that orders the orbitals at the face may have been missed. In our tests with a U on six faces whose ions have a choice of orbitals, shaking lowered two surface energies, by 12 and 23%.", "The slab is bare and stoichiometric. A learned potential (PET-OMat) chose its cut and starting positions, from which r²SCAN relaxed it, with its middle held. A reconstruction may have been missed.", "The remaining notes are on the crystal's structure and ground state.", "r²SCAN can choose the wrong magnetic order, or give one to a crystal that really has none."], "caution": "Some of these results are doubtful; see the notes after them.", "structure": {"cell": {"a": 5.555, "c": 6.801}, "sites": [["Ba", "2d", "1/3", "2/3", 0.3362], ["La", "1a", 0, 0, 0], ["Fe", "1b", 0, 0, 0.5], ["Fe", "2d", "1/3", "2/3", 0.8316], ["O", "3e", 0.5, 0, 0], ["O", "6i", 0.1647, 0.8353, 0.6808]], "relaxed_in": "r²SCAN", "starting_structure": "a calculated one from the Materials Project", "slab": {"atoms": 150, "thickness_A": 19.6, "surface_cell": {"a": 5.55, "b": 16.66, "gamma": 90.0}}}, "values": {"mean_surface_energy_J_per_m2": null, "ionisation_energy_eV": [4.54, 4.49], "electron_affinity_eV": [4.12, 4.07], "ionisation_energy_hse06_eV": [5.26, 5.2], "electron_affinity_hse06_eV": [4.49, 4.43], "work_function_eV": [4.04, 3.99], "mean_tensile_surface_stress_averaged_over_directions_N_per_m": 0.2, "outer_atoms_move_out_from_slab_middle_A": [{"O": -0.34, "Fe": -0.21}, {"O": -0.45, "Fe": -0.35}], "moment_within_spheres_of_topmost_atoms_μB": [{"Fe": 3.26}, {"Fe": 3.27}], "their_moment_within_spheres_in_the_crystal_μB": [{"Fe": 3.6}, {"Fe": 3.6}]}, "ground_state": {"method": "r²SCAN", "program": "dft", "energy_above_hull_meV_per_atom": 22, "magnetic_order": "antiferromagnetic"}, "notes_on_the_results": {"notes": ["Relaxed in a learned potential, the crystal would itself distort in this face's cell. That may have lowered the surface energy by up to 0.13 J/m², so it isn't given as a value. The slab's free planes may have distorted too, so its other values are less sure.", "The slab has no gap. That may be because its faces have states of their own or charge passes between them, but also because its d or f electrons have filled other orbitals than in the crystal, so all its values are doubtful.", "HSE06 was run on a mesh that is coarse for a slab with no gap, so its band edges are less sure.", "The cut breaks 17.3 Ba–O (2.78 to 2.80 Å), 10.8 Fe–O (1.90 to 2.07 Å) and 8.6 La–O (2.66 to 2.78 Å) bonds per nm², for the two new faces together.", "In r²SCAN+U (U = 2.5 eV on Fe) the crystal has a gap of 0.16 eV. Here it's relaxed and cut without the U, which our slabs keep only for closed shells, or for magnets with a clear gap. The slab's d or f electrons may still have settled in other orbitals than the crystal's, which isn't checked directly.", "Another cut of this face, which the learned potential puts about as low or lower, wasn't calculated to the end or failed a check.", "The remaining notes are on the crystal's structure and ground state.", "In its magnetic order, a distortion shifts atoms by up to 0.06 Å, which is averaged out in the structure that is given.", "Without a U, the gap in r²SCAN of a compound with moments on an open d shell can be several times too narrow."]}, "run_times": {"this_property": ["The learned potential PET-OMat, first guess at the structure, which DFT may not use (30 atoms): 14 s on 4 vCPUs (Intel Xeon).", "The learned potential PET-OMat, screening and relaxations of candidate slabs, 5 runs: from 2.5 min (at most 96 atoms, 1 face) to 10 min (at most 200 atoms, 7 faces) on 16 vCPUs (AMD EPYC), summing to 26 min.", "r²SCAN single point, 30 runs (spin-polarised): from 20 s (30 atoms, 108 k-points) to 30 min (120 atoms, 60 k-points, cell with vacuum) on 16 vCPUs, summing to 3.0 h.", "r²SCAN single point, 16 runs (spin-polarised, cell with vacuum): from 8.2 min (150 atoms, 40 k-points) to 33 min (180 atoms, 30 k-points) on 32 vCPUs, summing to 4.6 h.", "r²SCAN relaxation in a fixed cell, 11 runs (spin-polarised, cell with vacuum): from 4.0 min (90 atoms, 8 k-points, 8 steps) to 15 min (90 atoms, 21 k-points, 10 steps) on 16 vCPUs (AMD EPYC), summing to 93 min.", "r²SCAN relaxation in a fixed cell, 7 runs (spin-polarised, cell with vacuum): from 7.3 min (120 atoms, 14 k-points, 6 steps) to 32 min (180 atoms, 14 k-points, 9 steps) on 32 vCPUs, summing to 2.1 h.", "HSE06 single point with band energies (30 atoms, 36 k-points, bands at 2 k-points, spin-polarised): 2.5 min on 16 vCPUs (AMD EPYC).", "PBEsol+U single point (30 atoms, 9 k-points, spin-polarised): 13 s on 4 vCPUs (Intel Xeon).", "HSE06 single point, 4 runs (spin-polarised): from 49 s (30 atoms, 36 k-points) to 35 min (90 atoms, 8 k-points, cell with vacuum) on 16 vCPUs (AMD EPYC), summing to 82 min.", "HSE06 single point, 3 runs (90 atoms, 8 k-points, spin-polarised, cell with vacuum): 17 to 27 min each on 32 vCPUs (Intel Xeon), summing to 68 min.", "r²SCAN single point with band energies (30 atoms, 36 k-points, bands at 1 k-point, spin-polarised): 24 s on 4 vCPUs (AMD EPYC).", "r²SCAN single point with band energies (150 atoms, 40 k-points, bands at 18 k-points, spin-polarised, cell with vacuum): 9.4 min on 32 vCPUs (AMD EPYC).", "r²SCAN single point with band energies (30 atoms, 81 k-points, bands at 1 k-point, spin-polarised): 16 s on 16 vCPUs (AMD EPYC).", "Together these used 359 vCPU-hours.", "These runs were for 9 cuts of its faces together."]}}